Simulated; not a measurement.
{"formula": "MgZrInGa", "space_group": "Pmmm", "property": "Bader charges", "method": {"name": "r²SCAN, with Bader's analysis of the density", "program": "our DFT code", "known_error": "In our tests on over 100 crystals, our DFT code's and VASP's mean charges of an element differed by 0.01 e in the median, and by about 0.3 e at most, in perchlorates, where our DFT code's match a calculation with all the electrons."}, "notes": ["A Bader charge is not an oxidation state: in a salt it's usually smaller, and in an alloy it also counts how the atoms share the space.", "Our own script averages the atoms' charges, and gives any maximum of the density on a bond between two like atoms of a non-metal or metalloid to those atoms.", "Electrons between the atoms, as in an electride, count as an atom's unless the density has a maximum there."], "structure": {"cell": {"a": 4.178, "b": 4.277, "c": 4.402}, "sites": [["Mg", "1a", 0, 0, 0], ["Zr", "1g", 0, 0.5, 0.5], ["In", "1f", 0.5, 0.5, 0], ["Ga", "1d", 0.5, 0, 0.5]], "relaxed_in": "r²SCAN", "starting_structure": "a calculated one from the Alexandria database"}, "values": {"mean_charges_e": {"Mg": 1.5, "Zr": 0.88, "In": -1.16, "Ga": -1.22}, "mean_basin_volumes_Å3": {"Mg": 6.4, "Zr": 18.9, "In": 28.1, "Ga": 25.2}}, "ground_state": {"method": "r²SCAN", "program": "our DFT code", "energy_above_hull_meV_per_atom": 42, "magnetic_order": "none"}, "run_times": {"this_property": ["Our DFT code, r²SCAN single point with Bader charges (4 atoms, 2,662 k-points): 22 s on 4 vCPUs (AMD EPYC)."]}}